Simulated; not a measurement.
{"property": "hyperfine couplings of a paramagnetic defect, as ESR and ENDOR would see them", "host": "hafnon, HfSiO₄", "formula": "HfSiO4", "defect": "La on a site of Hf next to P on a site of Si", "symbol": "La_Hf–P_Si", "charge": -1, "spin_S": "1/2", "method": "Every coupling is calculated by DFT, and not measured, in the plane-wave PAW program VASP 6.6.1 (a patched build), with the tensors as in Szász, Hornos, Marsman and Gali (Phys. Rev. B 88, 075202). Each is under its method's name: the screened hybrid HSE06; DD-PBE0, an unscreened hybrid with a share of 1/ε∞ = 0.269 of exact exchange (with ε∞ from r²SCAN in our DFT code); the meta-GGA r²SCAN; or the GGA PBEsol. With less exact exchange a trapped carrier tends to spread further. The cell has 180 sites, on r²SCAN's lattice from our DFT code, with the Γ point alone, a cutoff of 400 eV and the PAW files Hf_sv, La_GW, O, P_GW and Si_GW. The starting structure and the spin came from an earlier search over sites, shapes and spins, in r²SCAN and HSE06 in our DFT code. HSE06 relaxed it at that spin, aiming at forces under 0.05 eV/Å. Each method was then made self-consistent at that one structure and spin, from HSE06's orbitals. The contact term includes VASP's perturbative term for the core's polarisation at O, which VASP finds with a GGA's potential in every method. It leaves out the frozen core's polarisation at Hf, La, P and Si. No quadrupole coupling is given for La and Hf, as the field gradient there depends too much on the PAW file or on spin–orbit coupling. The calculation is scalar-relativistic, with no spin–orbit coupling, and so has no g shift and no orbital term. It has no vibrations either. Nuclear spins, moments and abundances are from EasySpin's table, after Stone (IAEA INDC(NDS)-0658 and 0650).", "lab_check": "For nuclei other than transition-metal guests' own, the method passed its check against 73 measured couplings of 45 centres: HSE06's median error in a coupling's size was 7%, with 65 within 30%. DD-PBE0's was 7%, r²SCAN's 10% and PBEsol's 19%. HSE06's median error in 16 measured quadrupole couplings' sizes was 8%, and 58 of 71 centres had the point group of their source's model. Signs weren't checked, and many of the measured values were read from abstracts or from others' tables. Another 8 measured centres have no finished calculation.", "known_error": "In tests in HSE06 on a few centres, the largest coupling of the atom with the most spin changed by up to 7% in a cell twice as large (5 centres, in SiC, AlN, Si₃N₄ and HfO₂), by up to 3% with a higher cutoff and finer grids (9 centres), and by under 1% when relaxed further (10). In the first two of those tests, weaker couplings changed by up to 11% and 6%. All of those were at the Γ point. For five more centres in smaller cells of InGaZnO₄, In₂O₃ and ZnO, three of them at a mean-value point, the higher cutoff and finer grids changed none by over 4%. In narrower gaps the spin reaches further, and the errors are larger: for Se⁺ in Si, in PBEsol, 512 sites on a mesh changed the nearest Si's coupling by about 20%, and a weaker one by over a factor of two. Each PAW file was tested on a few small radicals or free ions, against all-electron X2C in PySCF in the same functional, with the coupling's operator by our own code. Each isotope below has VASP's error in a for the worst test with s-like spin, and for the worst with pure p or d spin, whose a comes from polarisation alone, where there was such a test. Those errors are percentages of the all-electron HSE06 value, and a positive one lies on the side away from zero. With p or d spin, much of r²SCAN's and PBEsol's difference from HSE06 in a is this error in the core's treatment, so b and the atoms' spins compare the functionals more fairly. The field gradients weren't tested in that way. Quadrupole couplings of B, Zn, Ga, Ge and In may be somewhat off. Searching 61 defects again, with three times the random moves, found a lower state at 7 of their 183 stable charges (4%).", "definitions": "Couplings are for H = S·A·I, with the state's whole spin S, and include the sign of the isotope's magnetic moment. The isotropic part a is the contact term. The axial part b is half of the dipolar principal value of largest size, so an axial tensor has a + 2b along its axis and a − b across it. At g = 2, 28.0 MHz splits a line by 1 mT. Vzz is the electric field gradient's principal value of largest size, and η is |Vxx − Vyy|/|Vzz|. In the methods other than HSE06, b and Vzz are from the principal values whose axes lie nearest to HSE06's. An atom's spin is the net spin, in electrons, of all the space that is nearer to it than to any other atom, so a vacancy's is shared among its neighbours. The parts by angular momentum are those within its PAW sphere, which misses much of a diffuse orbital and can take in some of a neighbour's. Places are in Å from the defect's middle. They and the axes are in the Cartesian frame of the primitive cell below. A small v is a vacancy.", "notes": ["In the search this charge was never the lowest, at any Fermi level in the gap, so it would be seen only out of equilibrium, as after light or irradiation."], "structure_in_HSE06": {"in_words": "One P lies 0.34 Å from a 4-fold site of Si, with 4 O at 1.58 to 1.68 Å. One La lies on an 8-fold site of Hf, with 8 O at 2.31 to 2.49 Å. Those two atoms are 3.84 Å apart.", "atoms_as_element_x_y_z_spin": ["P -0.05 -1.77 -0.75 0.49", "La 0.05 1.77 0.75 0.00", "O -0.09 -0.57 0.28 0.01", "O 1.20 -1.53 -1.73 0.04", "O 0.37 -2.78 0.51 0.16", "O -1.16 -1.23 -1.90 0.16", "O -2.22 1.85 1.15 0.00", "O 2.33 1.85 1.15 0.00", "O 0.05 4.09 0.42 0.00", "O 0.06 0.53 2.84 0.00", "O 1.35 1.84 -1.31 0.00", "O -1.24 1.85 -1.32 0.00", "O 0.05 3.11 2.85 0.00"]}, "spin_on_all_atoms_by_element": {"HSE06": {"Hf": 0.04, "La": 0.0, "O": 0.47, "P": 0.49, "Si": 0.01}, "DD-PBE0": {"Hf": 0.03, "La": 0.0, "O": 0.47, "P": 0.49, "Si": 0.01}, "r²SCAN": {"Hf": 0.04, "La": 0.0, "O": 0.46, "P": 0.48, "Si": 0.01}, "PBEsol": {"Hf": 0.06, "La": 0.0, "O": 0.47, "P": 0.45, "Si": 0.02}}, "isotopes": {"³¹P": {"I": "1/2", "γ/2π_MHz/T": 17.251, "natural_abundance_percent": 100.0, "tests_on_radicals": {"with s-like spin": {"all_electron_a_in_HSE06_MHz": 1159, "VASP's_error_percent": {"HSE06": 2, "r²SCAN": -4, "PBEsol": 3}}, "with pure p spin": {"all_electron_a_in_HSE06_MHz": 131, "VASP's_error_percent": {"HSE06": 14, "r²SCAN": -21, "PBEsol": 31}}, "VASP's_error_in_b_in_HSE06_percent": -1}}, "¹³⁹La": {"I": "7/2", "γ/2π_MHz/T": 6.061, "Q_barn": 0.2, "natural_abundance_percent": 99.91, "tests_on_radicals": {"with pure d spin": "none", "with s-like spin": {"all_electron_a_in_HSE06_MHz": 2920, "VASP's_error_percent": {"HSE06": -8, "r²SCAN": -11, "PBEsol": -17}}, "VASP's_error_in_b_in_HSE06_percent": -2}}, "¹⁷O": {"I": "5/2", "γ/2π_MHz/T": -5.774, "Q_barn": -0.0256, "natural_abundance_percent": 0.038, "tests_on_radicals": {"with s-like spin": {"all_electron_a_in_HSE06_MHz": -275, "VASP's_error_percent": {"HSE06": 3, "r²SCAN": 15, "PBEsol": 6}}, "with pure p spin": {"all_electron_a_in_HSE06_MHz": -58.8, "VASP's_error_percent": {"HSE06": 5, "r²SCAN": 69, "PBEsol": 19}}, "VASP's_error_in_b_in_HSE06_percent": 2}}, "¹⁷⁷Hf": {"I": "7/2", "γ/2π_MHz/T": 1.728, "Q_barn": 3.37, "natural_abundance_percent": 18.6, "tests_on_radicals": {"with pure d spin": "none", "with s-like spin": {"all_electron_a_in_HSE06_MHz": 511, "VASP's_error_percent": {"HSE06": 10, "r²SCAN": 10, "PBEsol": 12}}, "VASP's_error_in_b_in_HSE06_percent": -7}}, "²⁹Si": {"I": "1/2", "γ/2π_MHz/T": -8.465, "natural_abundance_percent": 4.6832, "tests_on_radicals": {"with s-like spin": {"all_electron_a_in_HSE06_MHz": -416, "VASP's_error_percent": {"HSE06": 1, "r²SCAN": -5, "PBEsol": 2}}, "with pure p spin": {"all_electron_a_in_HSE06_MHz": -145, "VASP's_error_percent": {"HSE06": 3, "r²SCAN": -15, "PBEsol": 8}}, "VASP's_error_in_b_in_HSE06_percent": -1}}}, "about_the_shells": "No symmetry was imposed on the runs. The approximate point group has those of the crystal's operations that keep the nearby atoms within 0.07 Å (0.2 Å in a flexible network, if its bonds match), and the main spins and their couplings within 15%, in HSE06 or on a mesh if one was run. Spins and tensors are averaged over it, since the supercell and its k-point often have less symmetry than the defect. Where they split like nuclei by more than that, the group found is too low. A shell is the nuclei of one element that lie about as far from the defect's middle and whose principal values match within about 5% of the largest, by symmetry or by chance. Its values are their mean, and its place, neighbours and axis are those of one of them. Only the defect's own atoms, those with the most spin and the most strongly coupled are given, and none that lies nearly as close to the defect's image in the next cell. The values are for one frozen structure, whose spin can be gathered on fewer atoms than ESR finds. A real centre that hops or tunnels between like distortions shows their average, and one on another of the host's sites may differ.", "approximate_point_group": "C1", "shells": [{"nucleus": "³¹P", "count": 1, "role": "the defect's own and the one with the most spin in HSE06", "place_Å": "-0.05 -1.77 -0.75", "neighbours": "4 O at 1.58 to 1.68 Å", "spin_on_each_atom": {"HSE06": 0.486, "DD-PBE0": 0.488, "r²SCAN": 0.485, "PBEsol": 0.448}, "spin_in_its_sphere_in_HSE06": {"s": 0.125, "p": 0.171, "d": 0.047}, "isotropic_a_MHz": {"HSE06": 2788, "DD-PBE0": 2800, "r²SCAN": 2774, "PBEsol": 2602}, "axial_b_MHz": {"HSE06": 136, "DD-PBE0": 138, "r²SCAN": 134, "PBEsol": 118}, "principal_values_in_HSE06_MHz": [3061, 2669, 2634], "axis_of_b_in_HSE06": "0.52 0.83 0.20"}, {"nucleus": "¹³⁹La", "count": 1, "role": "the defect's own", "place_Å": "0.05 1.77 0.75", "from_the_nearest_atom_with_the_most_spin_Å": 3.84, "neighbours": "8 O at 2.31 to 2.49 Å", "spin_on_each_atom": {"HSE06": 0.001, "DD-PBE0": 0.001, "r²SCAN": 0.001, "PBEsol": 0.002}, "isotropic_a_MHz": {"HSE06": 3.4, "DD-PBE0": 3.35, "r²SCAN": 3.46, "PBEsol": 4.81}, "axial_b_MHz": {"HSE06": 0.4, "DD-PBE0": 0.39, "r²SCAN": 0.39, "PBEsol": 0.57}, "principal_values_in_HSE06_MHz": [4.2, 3.02, 2.99], "axis_of_b_in_HSE06": "-0.44 0.90 0.00"}, {"nucleus": "¹⁷O", "count": 1, "place_Å": "0.37 -2.78 0.51", "from_the_nearest_atom_with_the_most_spin_Å": 1.67, "neighbours": "1 P at 1.67 Å and 2 Hf at 2.07 to 2.21 Å", "spin_on_each_atom": {"HSE06": 0.164, "DD-PBE0": 0.165, "r²SCAN": 0.16, "PBEsol": 0.156}, "spin_in_its_sphere_in_HSE06": {"s": 0.015, "p": 0.12}, "isotropic_a_MHz": {"HSE06": -136, "DD-PBE0": -137, "r²SCAN": -140, "PBEsol": -123}, "core's_part_of_a_in_HSE06_MHz": 19.9, "axial_b_MHz": {"HSE06": -26.7, "DD-PBE0": -26.9, "r²SCAN": -26.4, "PBEsol": -24.2}, "principal_values_in_HSE06_MHz": [-189, -110, -108], "axis_of_b_in_HSE06": "0.55 -0.17 0.82", "quadrupole_coupling_eQVzz/h_MHz": {"HSE06": -4.07, "DD-PBE0": -4.08, "r²SCAN": -3.94, "PBEsol": -3.85}, "η_in_HSE06": 0.24}, {"nucleus": "¹⁷O", "count": 1, "place_Å": "-1.16 -1.24 -1.90", "from_the_nearest_atom_with_the_most_spin_Å": 1.68, "neighbours": "1 P at 1.68 Å and 2 Hf at 2.11 to 2.18 Å", "spin_on_each_atom": {"HSE06": 0.158, "DD-PBE0": 0.159, "r²SCAN": 0.154, "PBEsol": 0.15}, "spin_in_its_sphere_in_HSE06": {"s": 0.014, "p": 0.113}, "isotropic_a_MHz": {"HSE06": -129, "DD-PBE0": -130, "r²SCAN": -134, "PBEsol": -118}, "core's_part_of_a_in_HSE06_MHz": 18.8, "axial_b_MHz": {"HSE06": -25.0, "DD-PBE0": -25.2, "r²SCAN": -24.7, "PBEsol": -22.5}, "principal_values_in_HSE06_MHz": [-179, -105, -103], "axis_of_b_in_HSE06": "-0.29 0.75 -0.60", "quadrupole_coupling_eQVzz/h_MHz": {"HSE06": -4.33, "DD-PBE0": -4.33, "r²SCAN": -4.21, "PBEsol": -4.09}, "η_in_HSE06": 0.72}, {"nucleus": "¹⁷O", "count": 1, "place_Å": "1.20 -1.53 -1.73", "from_the_nearest_atom_with_the_most_spin_Å": 1.61, "neighbours": "1 P at 1.61 Å and 2 Hf at 2.18 to 2.30 Å", "spin_on_each_atom": {"HSE06": 0.044, "DD-PBE0": 0.044, "r²SCAN": 0.042, "PBEsol": 0.045}, "spin_in_its_sphere_in_HSE06": {"s": 0.004, "p": 0.027}, "isotropic_a_MHz": {"HSE06": -35.8, "DD-PBE0": -35.8, "r²SCAN": -38.7, "PBEsol": -36.2}, "core's_part_of_a_in_HSE06_MHz": 4.51, "axial_b_MHz": {"HSE06": -6.73, "DD-PBE0": -6.77, "r²SCAN": -6.5, "PBEsol": -6.33}, "principal_values_in_HSE06_MHz": [-49.2, -29.2, -28.9], "axis_of_b_in_HSE06": "0.57 0.74 -0.35", "quadrupole_coupling_eQVzz/h_MHz": {"HSE06": -5.78, "DD-PBE0": -5.8, "r²SCAN": -5.63, "PBEsol": -5.37}, "η_in_HSE06": 0.46}, {"nucleus": "¹⁷O", "count": 1, "place_Å": "-1.15 -4.76 -1.09", "from_the_nearest_atom_with_the_most_spin_Å": 3.21, "neighbours": "1 Si at 1.63 Å and 2 Hf at 2.11 to 2.26 Å", "spin_on_each_atom": {"HSE06": 0.026, "DD-PBE0": 0.026, "r²SCAN": 0.025, "PBEsol": 0.025}, "spin_in_its_sphere_in_HSE06": {"s": 0.001, "p": 0.008}, "isotropic_a_MHz": {"HSE06": -12.8, "DD-PBE0": -12.8, "r²SCAN": -13.9, "PBEsol": -14.0}, "core's_part_of_a_in_HSE06_MHz": 1.27, "axial_b_MHz": {"HSE06": -2.11, "DD-PBE0": -2.15, "r²SCAN": -2.3, "PBEsol": -1.92}, "principal_values_in_HSE06_MHz": [-17.0, -10.8, -10.6], "axis_of_b_in_HSE06": "0.24 0.97 -0.02", "quadrupole_coupling_eQVzz/h_MHz": {"HSE06": -2.78, "DD-PBE0": -2.79, "r²SCAN": -2.6, "PBEsol": -2.49}, "η_in_HSE06": 0.89}, {"nucleus": "¹⁷⁷Hf", "count": 1, "place_Å": "3.33 -1.45 -2.18", "from_the_nearest_atom_with_the_most_spin_Å": 3.68, "neighbours": "8 O at 2.11 to 2.27 Å", "spin_on_each_atom": {"HSE06": 0.007, "DD-PBE0": 0.007, "r²SCAN": 0.009, "PBEsol": 0.012}, "spin_in_its_sphere_in_HSE06": {"d": 0.006}, "isotropic_a_MHz": {"HSE06": 6.7, "DD-PBE0": 6.63, "r²SCAN": 5.9, "PBEsol": 8.18}, "axial_b_MHz": {"HSE06": 0.52, "DD-PBE0": 0.51, "r²SCAN": 0.5, "PBEsol": 0.71}, "principal_values_in_HSE06_MHz": [7.74, 6.27, 6.09], "axis_of_b_in_HSE06": "0.93 -0.35 -0.11"}, {"nucleus": "²⁹Si", "count": 1, "place_Å": "0.05 -4.72 -2.19", "from_the_nearest_atom_with_the_most_spin_Å": 3.29, "neighbours": "4 O at 1.62 to 1.63 Å", "spin_on_each_atom": {"HSE06": 0.009, "DD-PBE0": 0.009, "r²SCAN": 0.009, "PBEsol": 0.011}, "spin_in_its_sphere_in_HSE06": {"d": 0.001}, "isotropic_a_MHz": {"HSE06": 2.32, "DD-PBE0": 2.44, "r²SCAN": 1.3, "PBEsol": 1.21}, "axial_b_MHz": {"HSE06": -0.67, "DD-PBE0": -0.66, "r²SCAN": -0.66, "PBEsol": -0.78}, "principal_values_in_HSE06_MHz": [3.04, 2.94, 0.98], "axis_of_b_in_HSE06": "-0.09 0.82 0.57"}], "agreement_between_methods": {"about": "Each is against HSE06. The overlap is 1 − Σ|s − s′|/Σ(|s| + |s′|) over all atoms, and is 1 where their spins are the same. The counts and the mean are over the shells above that have a principal value of 5 MHz or more in HSE06, and the mean is of the changes' sizes, in the principal value whose axis lies nearest to that of HSE06's largest. DD-PBE0 has nearly HSE06's share of exact exchange in this host, so their agreement is little test.", "DD-PBE0": {"overlap_of_the_atoms'_spins": 1.0, "shells_with_the_same_sign_of_a": "6 of 6", "same_strongest_shell": true, "mean_change_in_the_largest_principal_value_percent": 1}, "r²SCAN": {"overlap_of_the_atoms'_spins": 0.99, "shells_with_the_same_sign_of_a": "6 of 6", "same_strongest_shell": true, "mean_change_in_the_largest_principal_value_percent": 5}, "PBEsol": {"overlap_of_the_atoms'_spins": 0.95, "shells_with_the_same_sign_of_a": "6 of 6", "same_strongest_shell": true, "mean_change_in_the_largest_principal_value_percent": 9}}, "host_crystal": {"space_group": "I4_1/amd", "primitive_cell_Å": ["3.2906 3.2906 2.9854", "-3.2906 -3.2906 2.9854", "3.2906 -3.2906 -2.9854"], "supercell_matrix": [[3, 1, 1], [-1, 0, 2], [-2, -3, -2]], "nearest_image_Å": 13.7}, "run_times": ["a rough start in PBEsol or PBEsol+U, an HSE06 relaxation, and the couplings in HSE06 and then in the three other methods, in VASP (180 atoms): 14,534 s on 16 vCPUs (AMD EPYC)."]}